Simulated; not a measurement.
{"series": "HF splitting across Al–O in amorphous films", "what_changes": "the film", "about": "These values are gathered from the members' own records, and the series may have further members that aren't given here. A pair of members is compared in the methods that have both. The methods disagree on it if two put it in opposite orders, each by more than any stated margin, and it's otherwise too close to tell if one is within that margin. Signs are counted likewise. A percentage is null where the mean size is within the margin. Agreement between methods doesn't show that they're right.", "quantities": [{"quantity": "the lowest top over the free gas, in eV", "methods_and_checks": ["Plane-wave PAW DFT in VASP 6.6.1, at Γ, in periodic amorphous cells with no surface, which a learned potential quenched or annealed and DFT relaxed. The learned potential PET-MAD searched the bonds, and r²SCAN+rVV10 repeated a few. The other methods are single points at its structures. A molecule H–Y splits across a bond M–X, to give M–Y and X–H. It reacts, with no second one to help it, and energies have no zero-point term. A top is a path's highest saddle, and its barrier counts from the lowest minimum found before it, inside the film. A lowest value is among the few bonds that DFT repeated, and a typical one is a mean over about three near the potential's median. Energies over the free gas include the strain of making room in a cell of fixed volume, which a surface would spare, and which can outweigh the bonds' own energies in a dense film or for a large molecule. At a metal, Y usually ends among several cations, of which M is only one and needn't be the nearest, so a film's different bonds can give much the same products. In a silicate X may have no second Si, so that the reaction there cuts no bridge between two Si. These reactions missed our thin check against measurements: the lowest energies of reaction were about 1.1 eV (530%) too low, the measured ones lay between our lowest and typical ones, and one of three orders was wrong. In small molecules all four functionals put such tops about 0.2 eV (15%) under CCSD(T)'s, so their agreement doesn't bound the error. A typical value is also unsure by about 0.2 eV (11 to 27%), from the choice of bonds. In films with a metal, a harder search moved values by up to 0.4 eV (about half their size), and a large molecule's typical ones by far more."], "members": [{"member": "amorphous Al₂O₃", "note": "Of the 6 bonds studied, the molecule splits at another bond first at 2 and falls apart with no barrier once it's put there at 2. The lowest start with no barrier lies about 0.6 eV over the free gas, in r²SCAN+rVV10. By the potential, the molecule splits at another bond first at 6 of 24 random bonds, so it may have easier ways to react.", "r²SCAN+rVV10": -0.57, "r²SCAN": -0.38, "rev-vdW-DF2": -0.41, "PBE0-D3(BJ)": -0.42}, {"member": "amorphous Al₂SiO₅", "note": "Of the 6 bonds studied, the molecule falls apart with no barrier once it's put there at 2 and splits at another bond first at 1. The lowest start with no barrier lies about 0.9 eV under the free gas, in r²SCAN+rVV10. By the potential, the molecule splits at another bond first at 9 of 24 random bonds, so it may have easier ways to react."}, {"member": "amorphous HfAl₂O₅", "note": "Of the 6 bonds studied, the molecule splits at another bond first at 3, falls apart from a start with the bond already open at 2 and falls apart with no barrier once it's put there at 1. The lowest start from which it falls apart lies about 0.3 eV under the free gas, in r²SCAN+rVV10. By the potential, the molecule splits at another bond first at 8 of 24 random bonds, so it may have easier ways to react."}, {"member": "amorphous LaAlO₃", "note": "Of the 5 bonds studied, the molecule falls apart with no barrier once it's put there at 5. The lowest start with no barrier lies about 0.7 eV under the free gas, in r²SCAN+rVV10. By the potential, the molecule splits at another bond first at 7 of 24 random bonds, so it may have easier ways to react."}, {"member": "amorphous MgAl₂O₄", "note": "Of the 6 bonds studied, the molecule falls apart with no barrier once it's put there at 4. The lowest start with no barrier lies about 0.1 eV over the free gas, in r²SCAN+rVV10. By the potential, the molecule splits at another bond first at 5 of 24 random bonds, so it may have easier ways to react. M and X stay bonded. The path's own end is only 0.18 eV under its top, so the way on to the products' lowest form may pass higher.", "r²SCAN+rVV10": -0.5, "r²SCAN": -0.32, "rev-vdW-DF2": -0.35, "PBE0-D3(BJ)": -0.37}, {"member": "amorphous Zr₂Al₂O₇", "note": "Of the 7 bonds studied, the molecule falls apart with no barrier once it's put there at 4, splits at another bond first at 2 and falls apart from a start with the bond already open at 1. The lowest start from which it falls apart lies about 0.2 eV over the free gas, in r²SCAN+rVV10. By the potential, the molecule splits at another bond first at 9 of 24 random bonds, so it may have easier ways to react."}], "agreement": {"margin": 0.1, "all methods": {"on_each_member's_sign": {"agree": 2, "disagree": 0}, "on_each_pair's_order": {"agree": 0, "disagree": 0, "too_close_to_tell": 1}}, "r²SCAN against r²SCAN+rVV10": {"on_each_member's_sign": {"agree": 2, "disagree": 0}, "on_each_pair's_order": {"agree": 0, "disagree": 0, "too_close_to_tell": 1}, "mean_difference": 0.185, "mean_absolute_difference_as_percent_of_the_mean_size": 34.6, "mean_absolute_difference_in_changes_between_members_as_percent_of_their_mean_size": null}, "rev-vdW-DF2 against r²SCAN+rVV10": {"on_each_member's_sign": {"agree": 2, "disagree": 0}, "on_each_pair's_order": {"agree": 0, "disagree": 0, "too_close_to_tell": 1}, "mean_difference": 0.155, "mean_absolute_difference_as_percent_of_the_mean_size": 29.0, "mean_absolute_difference_in_changes_between_members_as_percent_of_their_mean_size": null}, "PBE0-D3(BJ) against r²SCAN+rVV10": {"on_each_member's_sign": {"agree": 2, "disagree": 0}, "on_each_pair's_order": {"agree": 0, "disagree": 0, "too_close_to_tell": 1}, "mean_difference": 0.14, "mean_absolute_difference_as_percent_of_the_mean_size": 26.2, "mean_absolute_difference_in_changes_between_members_as_percent_of_their_mean_size": null}}}, {"quantity": "the barrier at the bond with the lowest top, in eV", "methods_and_checks": ["Plane-wave PAW DFT in VASP 6.6.1, at Γ, in periodic amorphous cells with no surface, which a learned potential quenched or annealed and DFT relaxed. The learned potential PET-MAD searched the bonds, and r²SCAN+rVV10 repeated a few. The other methods are single points at its structures. A molecule H–Y splits across a bond M–X, to give M–Y and X–H. It reacts, with no second one to help it, and energies have no zero-point term. A top is a path's highest saddle, and its barrier counts from the lowest minimum found before it, inside the film. A lowest value is among the few bonds that DFT repeated, and a typical one is a mean over about three near the potential's median. Energies over the free gas include the strain of making room in a cell of fixed volume, which a surface would spare, and which can outweigh the bonds' own energies in a dense film or for a large molecule. At a metal, Y usually ends among several cations, of which M is only one and needn't be the nearest, so a film's different bonds can give much the same products. In a silicate X may have no second Si, so that the reaction there cuts no bridge between two Si. These reactions missed our thin check against measurements: the lowest energies of reaction were about 1.1 eV (530%) too low, the measured ones lay between our lowest and typical ones, and one of three orders was wrong. In small molecules all four functionals put such tops about 0.2 eV (15%) under CCSD(T)'s, so their agreement doesn't bound the error. A typical value is also unsure by about 0.2 eV (11 to 27%), from the choice of bonds. In films with a metal, a harder search moved values by up to 0.4 eV (about half their size), and a large molecule's typical ones by far more."], "members": [{"member": "amorphous Al₂O₃", "note": "Of the 6 bonds studied, the molecule splits at another bond first at 2 and falls apart with no barrier once it's put there at 2. By the potential, the molecule splits at another bond first at 6 of 24 random bonds, so it may have easier ways to react.", "r²SCAN+rVV10": 0.05, "r²SCAN": 0.04, "rev-vdW-DF2": 0.07, "PBE0-D3(BJ)": 0.04}, {"member": "amorphous Al₂SiO₅", "note": "Of the 6 bonds studied, the molecule falls apart with no barrier once it's put there at 2 and splits at another bond first at 1. By the potential, the molecule splits at another bond first at 9 of 24 random bonds, so it may have easier ways to react."}, {"member": "amorphous HfAl₂O₅", "note": "Of the 6 bonds studied, the molecule splits at another bond first at 3, falls apart from a start with the bond already open at 2 and falls apart with no barrier once it's put there at 1. By the potential, the molecule splits at another bond first at 8 of 24 random bonds, so it may have easier ways to react."}, {"member": "amorphous LaAlO₃", "note": "Of the 5 bonds studied, the molecule falls apart with no barrier once it's put there at 5. By the potential, the molecule splits at another bond first at 7 of 24 random bonds, so it may have easier ways to react."}, {"member": "amorphous MgAl₂O₄", "note": "Of the 6 bonds studied, the molecule falls apart with no barrier once it's put there at 4. By the potential, the molecule splits at another bond first at 5 of 24 random bonds, so it may have easier ways to react. M and X stay bonded. The path's own end is only 0.18 eV under its top, so the way on to the products' lowest form may pass higher.", "r²SCAN+rVV10": 0.12, "r²SCAN": 0.11, "rev-vdW-DF2": 0.13, "PBE0-D3(BJ)": 0.11}, {"member": "amorphous Zr₂Al₂O₇", "note": "Of the 7 bonds studied, the molecule falls apart with no barrier once it's put there at 4, splits at another bond first at 2 and falls apart from a start with the bond already open at 1. By the potential, the molecule splits at another bond first at 9 of 24 random bonds, so it may have easier ways to react."}], "agreement": {"margin": 0.1, "all methods": {"on_each_member's_sign": {"agree": 1, "disagree": 0, "too_close_to_tell": 1}, "on_each_pair's_order": {"agree": 0, "disagree": 0, "too_close_to_tell": 1}}, "r²SCAN against r²SCAN+rVV10": {"on_each_member's_sign": {"agree": 1, "disagree": 0, "too_close_to_tell": 1}, "on_each_pair's_order": {"agree": 0, "disagree": 0, "too_close_to_tell": 1}, "mean_difference": -0.01, "mean_absolute_difference_as_percent_of_the_mean_size": null, "mean_absolute_difference_in_changes_between_members_as_percent_of_their_mean_size": null}, "rev-vdW-DF2 against r²SCAN+rVV10": {"on_each_member's_sign": {"agree": 1, "disagree": 0, "too_close_to_tell": 1}, "on_each_pair's_order": {"agree": 0, "disagree": 0, "too_close_to_tell": 1}, "mean_difference": 0.015, "mean_absolute_difference_as_percent_of_the_mean_size": null, "mean_absolute_difference_in_changes_between_members_as_percent_of_their_mean_size": null}, "PBE0-D3(BJ) against r²SCAN+rVV10": {"on_each_member's_sign": {"agree": 1, "disagree": 0, "too_close_to_tell": 1}, "on_each_pair's_order": {"agree": 0, "disagree": 0, "too_close_to_tell": 1}, "mean_difference": -0.01, "mean_absolute_difference_as_percent_of_the_mean_size": null, "mean_absolute_difference_in_changes_between_members_as_percent_of_their_mean_size": null}}}, {"quantity": "the lowest energy of reaction, in eV", "methods_and_checks": ["Plane-wave PAW DFT in VASP 6.6.1, at Γ, in periodic amorphous cells with no surface, which a learned potential quenched or annealed and DFT relaxed. The learned potential PET-MAD searched the bonds, and r²SCAN+rVV10 repeated a few. The other methods are single points at its structures. A molecule H–Y splits across a bond M–X, to give M–Y and X–H. It reacts, with no second one to help it, and energies have no zero-point term. A top is a path's highest saddle, and its barrier counts from the lowest minimum found before it, inside the film. A lowest value is among the few bonds that DFT repeated, and a typical one is a mean over about three near the potential's median. Energies over the free gas include the strain of making room in a cell of fixed volume, which a surface would spare, and which can outweigh the bonds' own energies in a dense film or for a large molecule. At a metal, Y usually ends among several cations, of which M is only one and needn't be the nearest, so a film's different bonds can give much the same products. In a silicate X may have no second Si, so that the reaction there cuts no bridge between two Si. These reactions missed our thin check against measurements: the lowest energies of reaction were about 1.1 eV (530%) too low, the measured ones lay between our lowest and typical ones, and one of three orders was wrong. In small molecules all four functionals put such tops about 0.2 eV (15%) under CCSD(T)'s, so their agreement doesn't bound the error. A typical value is also unsure by about 0.2 eV (11 to 27%), from the choice of bonds. In films with a metal, a harder search moved values by up to 0.4 eV (about half their size), and a large molecule's typical ones by far more."], "members": [{"member": "amorphous Al₂O₃", "note": "M and X stay bonded.", "r²SCAN+rVV10": -1.59, "r²SCAN": -1.38, "rev-vdW-DF2": -1.37, "PBE0-D3(BJ)": -1.41}, {"member": "amorphous Al₂SiO₅", "note": "M and X stay bonded.", "r²SCAN+rVV10": -2.15, "r²SCAN": -1.98, "rev-vdW-DF2": -1.87, "PBE0-D3(BJ)": -1.96}, {"member": "amorphous HfAl₂O₅", "note": "With the gas taken from the path's start, the film relaxes to a form 0.76 eV over its first, so energies over the bare film may be too high by as much.", "r²SCAN+rVV10": -1.7, "r²SCAN": -1.51, "rev-vdW-DF2": -1.34, "PBE0-D3(BJ)": -1.5}, {"member": "amorphous LaAlO₃", "note": "M and X stay bonded.", "r²SCAN+rVV10": -2.16, "r²SCAN": -1.99, "rev-vdW-DF2": -1.78, "PBE0-D3(BJ)": -2.09}, {"member": "amorphous MgAl₂O₄", "note": "M and X stay bonded. With the gas taken from the path's start, the film relaxes to a form 0.42 eV over its first, so energies over the bare film may be too high by as much.", "r²SCAN+rVV10": -2.19, "r²SCAN": -2.01, "rev-vdW-DF2": -1.87, "PBE0-D3(BJ)": -2.06}, {"member": "amorphous Zr₂Al₂O₇", "note": "M and X stay bonded.", "r²SCAN+rVV10": -1.34, "r²SCAN": -1.14, "rev-vdW-DF2": -1.05, "PBE0-D3(BJ)": -1.17}], "agreement": {"margin": 0.1, "all methods": {"on_each_member's_sign": {"agree": 6, "disagree": 0}, "on_each_pair's_order": {"agree": 11, "disagree": 0, "too_close_to_tell": 4}}, "r²SCAN against r²SCAN+rVV10": {"on_each_member's_sign": {"agree": 6, "disagree": 0}, "on_each_pair's_order": {"agree": 12, "disagree": 0, "too_close_to_tell": 3}, "mean_difference": 0.187, "mean_absolute_difference_as_percent_of_the_mean_size": 10.1, "mean_absolute_difference_in_changes_between_members_as_percent_of_their_mean_size": 4.7}, "rev-vdW-DF2 against r²SCAN+rVV10": {"on_each_member's_sign": {"agree": 6, "disagree": 0}, "on_each_pair's_order": {"agree": 11, "disagree": 0, "too_close_to_tell": 4}, "mean_difference": 0.308, "mean_absolute_difference_as_percent_of_the_mean_size": 16.6, "mean_absolute_difference_in_changes_between_members_as_percent_of_their_mean_size": 16.7}, "PBE0-D3(BJ) against r²SCAN+rVV10": {"on_each_member's_sign": {"agree": 6, "disagree": 0}, "on_each_pair's_order": {"agree": 11, "disagree": 0, "too_close_to_tell": 4}, "mean_difference": 0.157, "mean_absolute_difference_as_percent_of_the_mean_size": 8.4, "mean_absolute_difference_in_changes_between_members_as_percent_of_their_mean_size": 13.1}}}, {"quantity": "a typical energy of reaction, in eV", "methods_and_checks": ["Plane-wave PAW DFT in VASP 6.6.1, at Γ, in periodic amorphous cells with no surface, which a learned potential quenched or annealed and DFT relaxed. The learned potential PET-MAD searched the bonds, and r²SCAN+rVV10 repeated a few. The other methods are single points at its structures. A molecule H–Y splits across a bond M–X, to give M–Y and X–H. It reacts, with no second one to help it, and energies have no zero-point term. A top is a path's highest saddle, and its barrier counts from the lowest minimum found before it, inside the film. A lowest value is among the few bonds that DFT repeated, and a typical one is a mean over about three near the potential's median. Energies over the free gas include the strain of making room in a cell of fixed volume, which a surface would spare, and which can outweigh the bonds' own energies in a dense film or for a large molecule. At a metal, Y usually ends among several cations, of which M is only one and needn't be the nearest, so a film's different bonds can give much the same products. In a silicate X may have no second Si, so that the reaction there cuts no bridge between two Si. These reactions missed our thin check against measurements: the lowest energies of reaction were about 1.1 eV (530%) too low, the measured ones lay between our lowest and typical ones, and one of three orders was wrong. In small molecules all four functionals put such tops about 0.2 eV (15%) under CCSD(T)'s, so their agreement doesn't bound the error. A typical value is also unsure by about 0.2 eV (11 to 27%), from the choice of bonds. In films with a metal, a harder search moved values by up to 0.4 eV (about half their size), and a large molecule's typical ones by far more."], "members": [{"member": "amorphous Al₂O₃", "note": "It's over 3 bonds. The potential found a path of this reaction's own at only 4 of 24 random bonds. M and X stay bonded at 3 of them.", "r²SCAN+rVV10": -0.17, "r²SCAN": 0.02, "rev-vdW-DF2": 0.12, "PBE0-D3(BJ)": -0.02}, {"member": "amorphous Al₂SiO₅", "note": "It's over 3 bonds. The potential found a path of this reaction's own at only 12 of 24 random bonds. M and X stay bonded at 1 of them.", "r²SCAN+rVV10": -0.21, "r²SCAN": -0.01, "rev-vdW-DF2": -0.01, "PBE0-D3(BJ)": -0.03}, {"member": "amorphous HfAl₂O₅", "note": "It's over 3 bonds. The potential found a path of this reaction's own at only 3 of 24 random bonds. M and X stay bonded at 3 of them.", "r²SCAN+rVV10": -0.35, "r²SCAN": -0.14, "rev-vdW-DF2": -0.02, "PBE0-D3(BJ)": -0.18}, {"member": "amorphous LaAlO₃", "note": "It's over 2 bonds. The potential found a path of this reaction's own at only 7 of 24 random bonds. M and X stay bonded at 2 of them. A doubt at one of them: With the gas taken from the path's start, the film relaxes to a form 0.95 eV over its first, so energies over the bare film may be too high by as much. A doubt at one of them: With the gas taken from the path's start, the film relaxes to a form 0.36 eV over its first, so energies over the bare film may be too high by as much.", "r²SCAN+rVV10": -0.55, "r²SCAN": -0.36, "rev-vdW-DF2": -0.35, "PBE0-D3(BJ)": -0.38}, {"member": "amorphous MgAl₂O₄", "note": "It's over 3 bonds. The potential found a path of this reaction's own at only 12 of 24 random bonds. M and X stay bonded at 3 of them. A doubt at one of them: With the gas taken from the path's start, the film relaxes to a form 1.02 eV over its first, so energies over the bare film may be too high by as much.", "r²SCAN+rVV10": -0.48, "r²SCAN": -0.29, "rev-vdW-DF2": -0.23, "PBE0-D3(BJ)": -0.34}, {"member": "amorphous Zr₂Al₂O₇", "note": "It's over 3 bonds. The potential found a path of this reaction's own at only 9 of 24 random bonds. M and X stay bonded at 2 of them. A doubt at one of them: With the gas taken from the path's start, the film relaxes to a form 0.21 eV over its first, so energies over the bare film may be too high by as much.", "r²SCAN+rVV10": -0.51, "r²SCAN": -0.31, "rev-vdW-DF2": -0.11, "PBE0-D3(BJ)": -0.36}], "agreement": {"margin": 0.1, "all methods": {"on_each_member's_sign": {"agree": 3, "disagree": 1, "too_close_to_tell": 2}, "on_each_pair's_order": {"agree": 8, "disagree": 0, "too_close_to_tell": 7}}, "r²SCAN against r²SCAN+rVV10": {"on_each_member's_sign": {"agree": 4, "disagree": 0, "too_close_to_tell": 2}, "on_each_pair's_order": {"agree": 11, "disagree": 0, "too_close_to_tell": 4}, "mean_difference": 0.197, "mean_absolute_difference_as_percent_of_the_mean_size": 52.0, "mean_absolute_difference_in_changes_between_members_as_percent_of_their_mean_size": 4.8}, "rev-vdW-DF2 against r²SCAN+rVV10": {"on_each_member's_sign": {"agree": 3, "disagree": 1, "too_close_to_tell": 2}, "on_each_pair's_order": {"agree": 8, "disagree": 0, "too_close_to_tell": 7}, "mean_difference": 0.278, "mean_absolute_difference_as_percent_of_the_mean_size": 73.6, "mean_absolute_difference_in_changes_between_members_as_percent_of_their_mean_size": 48.8}, "PBE0-D3(BJ) against r²SCAN+rVV10": {"on_each_member's_sign": {"agree": 4, "disagree": 0, "too_close_to_tell": 2}, "on_each_pair's_order": {"agree": 11, "disagree": 0, "too_close_to_tell": 4}, "mean_difference": 0.16, "mean_absolute_difference_as_percent_of_the_mean_size": 42.3, "mean_absolute_difference_in_changes_between_members_as_percent_of_their_mean_size": 9.6}}}]}